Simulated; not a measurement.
{"formula": "MnFe5", "space_group": "Amm2", "property": "surface energy and work function", "of": {"face": "(0 0 1)", "terminations": ["Fe, with Fe at 1.07 Å and Mn at 2.44 Å beneath it as cut", "Fe, with Fe at 1.06 Å, Fe at 2.36 Å and Mn at 3.43 Å beneath it as cut"]}, "method": {"name": "r²SCAN on a slab", "program": "dft", "known_error": "In our r²SCAN tests on four faces of Fe and Ni, work functions were 0.25 to 1.0 eV too low, and Fe's mean surface energy matched measurement; other magnets' are untested."}, "notes": ["Those differ slightly, which adds to the error of any difference between the runs, and can by itself fail a check.", "The slab was started in the crystal's magnetic order, and no other was tried at the face.", "The surface stress is rough: in our test on one face of a metal, it went from 0.8 to 1.9 N/m with the mesh and the thickness.", "The moments are sizes, for each element's outermost atoms, however deep those lie. Each is within a sphere whose radius is about 0.4 of its atom's shortest bond, so a change in that bond at the face changes the value by that alone.", "The cut breaks 56.8 Fe–Fe (2.51 to 2.66 Å) bonds per nm², for the two new faces together.", "The slab's two sides differ, so its energy and stress are their means, and any pair of numbers is in the order of the terminations.", "The slab is bare and stoichiometric. A learned potential (PET-OMat) chose its cut and starting positions, from which r²SCAN relaxed it, with its middle held. A reconstruction may have been missed, and no other thickness was tried.", "The remaining notes are on the crystal's structure and ground state.", "r²SCAN puts the magnetic metals Cr, Fe and Co too low in energy beside many of their compounds, so one that has been made can seem unstable, most of all where that element is among its competing phases.", "r²SCAN can give a metal moments that are too large, or that the real one lacks, and can choose the wrong order."], "values": {"mean_surface_energy_J_per_m2": 2.4, "work_function_eV": [4.06, 4.28], "mean_tensile_surface_stress_averaged_over_directions_N_per_m": 1.0, "outer_atoms_move_out_from_slab_middle_A": [{"Fe": -0.08}, {"Fe": -0.16}], "moment_within_spheres_of_topmost_atoms_μB": [{"Fe": 3.13, "Mn": 3.54}, {"Fe": 3.08, "Mn": 3.55}], "their_moment_within_spheres_in_the_crystal_μB": [{"Fe": 2.94, "Mn": 3.54}, {"Fe": 2.95, "Mn": 3.54}]}, "structure": {"cell": {"a": 4.294, "b": 2.462, "c": 14.309}, "sites": [["Mn", "2a", 0, 0, 0], ["Fe", "2a", 0, 0, 0.3348], ["Fe", "2a", 0, 0, 0.6704], ["Fe", "2b", 0.5, 0, 0.0959], ["Fe", "2b", 0.5, 0, 0.4254], ["Fe", "2b", 0.5, 0, 0.7607]], "relaxed_in": "r²SCAN", "starting_structure": "a calculated one from the Alexandria database", "slab": {"atoms": 12, "thickness_A": 14.3, "surface_cell": {"a": 2.46, "b": 4.29, "gamma": 90.0}}}, "ground_state": {"method": "r²SCAN", "program": "dft", "energy_above_hull_meV_per_atom": 150, "magnetic_order": "ferromagnetic"}, "notes_on_the_results": {"notes": ["Another cut of this face gives 2.11 J/m², as the mean of its two sides."]}, "run_times": {"this_property": ["The learned potential PET-OMat, first guess at the structure, which DFT may not use (6 atoms): 9 s on 4 vCPUs (Intel Xeon).", "The learned potential PET-OMat, screening and relaxations of candidate slabs, 3 runs (at most 96 atoms): from 28 s (1 face) to 3.6 min (13 faces) on 16 vCPUs (AMD EPYC), summing to 4.8 min.", "r²SCAN relaxation in a fixed cell (18 atoms, 75 k-points, spin-polarised, cell with vacuum, 19 steps): 2.1 h on 4 vCPUs (AMD EPYC).", "r²SCAN single point (18 atoms, 176 k-points, spin-polarised, cell with vacuum): 2.1 min on 16 vCPUs (AMD EPYC).", "r²SCAN single point, 4 runs (spin-polarised): from 2.6 min (6 atoms, 2,860 k-points) to 5.5 min (12 atoms, 286 k-points, cell with vacuum) on 4 vCPUs, summing to 15 min.", "r²SCAN relaxation in a fixed cell (12 atoms, 135 k-points, spin-polarised, cell with vacuum, 5 steps): 2.4 min on 4 vCPUs (Intel Xeon Platinum 8488C).", "r²SCAN relaxation in a fixed cell, 3 runs (spin-polarised, cell with vacuum): from 44 s (12 atoms, 135 k-points, 6 steps) to 6.5 min (24 atoms, 75 k-points, 9 steps) on 16 vCPUs (AMD EPYC), summing to 9.6 min.", "r²SCAN single point, 3 runs (spin-polarised, cell with vacuum): from 49 s (12 atoms, 286 k-points) to 3.3 min (24 atoms, 154 k-points) on 16 vCPUs (AMD EPYC), summing to 7.1 min.", "Together these used 16 vCPU-hours.", "These runs were for 5 cuts of its faces together."]}}